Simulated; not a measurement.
{"material": "amorphous Hf₀.₅Sc₀.₅O₁.₀₇N₀.₄₆ on GaN", "family": "amorphous insulators on GaN and silicon carbide", "design": {"channel": "GaN", "host": "Sc", "guest": "Hf", "share": 0.5, "nitrogen": 0.3}, "what": "one periodic stack of amorphous Hf₀.₅Sc₀.₅O₁.₀₇N₀.₄₆ and GaN(0001), with two interfaces", "formula": "Ga120Hf22Sc22H18N142O53", "method": "Quenched from the melt with the learned potential PET-MAD, and partly relaxed in r²SCAN with the channel's inner planes held. The barriers use this stack's line-up, HSE06 edges for the channel, and dielectric-dependent PBE0 edges for the vibrating glass. The channel is two mirrored halves, whose backs are capped with hydrogen and face each other across a gap.", "check_against_measurements": {"summary": "Barriers for holes were compared with 18 photoemission values from three groups, mostly of simple oxides on GaN. A change of insulator within one group's values was 0.63 eV off, against 1.03 eV for predicting no change, but among the metal oxides alone it was hardly better than predicting no change. Barriers for electrons failed the same check (1.6 eV off, no better than no change), and oxynitrides, the interface's own dipole and the other properties are unchecked.", "properties": {"barrier for holes": {"bar": "missed, with an error in a change of 0.63 eV, where 0.5 was allowed and predicting no change gives 1.03", "least_change_taken_as_resolved": "0.65 eV"}}, "failed": {"barrier for electrons": "an error in a change of 1.63 eV, against a bar of 0.50 and 1.60 for predicting no change"}}, "known_limit": "Against 12 measured cases on GaN and SiC, ten of this method's conduction edges were within about 0.8 eV, as often high as low. MgO's was about 3 eV too low, and that of an oxide of Al and Ti 1.5 eV too high. So a change in the barrier for electrons between insulators was no better than predicting none.", "caveats": ["By our own rule, a cell is partly crystallised if its cations' strongest Bragg peak is over half a perfect crystal's. Glassy ones have 0.15 to 0.4 of it, and some lie between.", "The hybrid's gaps of these glasses can miss those of real films by about 2 eV either way. Silica's is 9.9 eV against a measured 8.9 (Afanas'ev and Stesmans, 2000), and MgO's barriers on GaN are 2.3 eV for holes and 0.1 for electrons, against a measured 1.2 and 2.8 (Supardan and colleagues, 2019)."], "against_photoemission": "This very pair wasn't compared. In the check's HfO₂ on GaN, the barrier for holes is 0.31 eV above the median of 2 series of measurements (whose values span 1.3 eV). Nitrogen moves the valence edge, and this design may miss by another amount.", "quench_ps": 13.8, "partly_crystallised": false, "strongest_bragg_peak_of_the_cations": 0.333, "barriers_ev": {"electrons": 1.043, "holes": -0.043}, "r2scan_gap_at_one_k_point_ev": 1.809, "largest_force_left_ev_angstrom": 0.028, "structure_from_learned_potential": {"lattice_angstrom": [[9.567, 5.524, 0.0], [-9.567, 5.524, 0.0], [0.0, 0.0, 44.608]], "sites_fractional": [["Ga", 0.9992, 0.5023, 0.6268], ["Ga", 0.1631, 0.8342, 0.6268], ["Ga", 0.9975, 0.0013, 0.6282], ["Ga", 0.1676, 0.3408, 0.6304], ["Ga", 0.3331, 0.6705, 0.6287], ["Ga", 0.3335, 0.1675, 0.6283], ["Ga", 0.4978, 0.5, 0.6289], ["Ga", 0.6647, 0.8367, 0.6295], ["Ga", 0.498, 0.9997, 0.6297], ["Ga", 0.665, 0.3337, 0.6286], ["Ga", 0.8341, 0.6723, 0.6292], ["Ga", 0.8324, 0.1688, 0.6293], ["N", 0.1648, 0.6684, 0.6137], ["N", 0.3318, 0.0015, 0.6144], ["N", 0.1658, 0.1704, 0.6159], ["N", 0.3333, 0.5024, 0.6147], ["N", 0.4997, 0.8359, 0.6141], ["N", 0.4986, 0.3342, 0.6145], ["N", 0.6646, 0.6672, 0.615], ["N", 0.8335, 0.0033, 0.6144], ["N", 0.6653, 0.1673, 0.6146], ["N", 0.8309, 0.5026, 0.6144], ["N", 0.9983, 0.8371, 0.6139], ["N", 0.9999, 0.3346, 0.6146], ["Ga", 0.1668, 0.6667, 0.5702], ["Ga", 0.3339, 0.0005, 0.5706], ["Ga", 0.1665, 0.1674, 0.5712], ["Ga", 0.3333, 0.5002, 0.5709], ["Ga", 0.5003, 0.8338, 0.5708], ["Ga", 0.5001, 0.3337, 0.5706], ["Ga", 0.6663, 0.6668, 0.5711], ["Ga", 0.8331, 0.0003, 0.5708], ["Ga", 0.6665, 0.1664, 0.5709], ["Ga", 0.8327, 0.5004, 0.5706], ["Ga", 0.9994, 0.8337, 0.5702], ["Ga", 0.0, 0.3329, 0.5708], ["N", 0.0, 0.5, 0.5564], ["N", 0.1667, 0.8333, 0.5564], ["N", 0.0, 0.0, 0.5564], ["N", 0.1667, 0.3333, 0.5564], ["N", 0.3333, 0.6667, 0.5564], ["N", 0.3333, 0.1667, 0.5564], ["N", 0.5, 0.5, 0.5564], ["N", 0.6667, 0.8333, 0.5564], ["N", 0.5, 0.0, 0.5564], ["N", 0.6667, 0.3333, 0.5564], ["N", 0.8333, 0.6667, 0.5564], ["N", 0.8333, 0.1667, 0.5564], ["Ga", 0.0, 0.5, 0.5125], ["Ga", 0.1667, 0.8333, 0.5125], ["Ga", 0.0, 0.0, 0.5125], ["Ga", 0.1667, 0.3333, 0.5125], ["Ga", 0.3333, 0.6667, 0.5125], ["Ga", 0.3333, 0.1667, 0.5125], ["Ga", 0.5, 0.5, 0.5125], ["Ga", 0.6667, 0.8333, 0.5125], ["Ga", 0.5, 0.0, 0.5125], ["Ga", 0.6667, 0.3333, 0.5125], ["Ga", 0.8333, 0.6667, 0.5125], ["Ga", 0.8333, 0.1667, 0.5125], ["N", 0.1667, 0.6667, 0.4982], ["N", 0.3333, 1.0, 0.4982], ["N", 0.1667, 0.1667, 0.4982], ["N", 0.3333, 0.5, 0.4982], ["N", 0.5, 0.8333, 0.4982], ["N", 0.5, 0.3333, 0.4982], ["N", 0.6667, 0.6667, 0.4982], ["N", 0.8333, 1.0, 0.4982], ["N", 0.6667, 0.1667, 0.4982], ["N", 0.8333, 0.5, 0.4982], ["N", 0.0, 0.8333, 0.4982], ["N", 1.0, 0.3333, 0.4982], ["Ga", 0.1667, 0.6667, 0.4543], ["Ga", 0.3333, 1.0, 0.4543], ["Ga", 0.1667, 0.1667, 0.4543], ["Ga", 0.3333, 0.5, 0.4543], ["Ga", 0.5, 0.8333, 0.4543], ["Ga", 0.5, 0.3333, 0.4543], ["Ga", 0.6667, 0.6667, 0.4543], ["Ga", 0.8333, 1.0, 0.4543], ["Ga", 0.6667, 0.1667, 0.4543], ["Ga", 0.8333, 0.5, 0.4543], ["Ga", 0.0, 0.8333, 0.4543], ["Ga", 1.0, 0.3333, 0.4543], ["N", 0.0, 0.5, 0.44], ["N", 0.1667, 0.8333, 0.44], ["N", 0.0, 0.0, 0.44], ["N", 0.1667, 0.3333, 0.44], ["N", 0.3333, 0.6667, 0.44], ["N", 0.3333, 0.1667, 0.44], ["N", 0.5, 0.5, 0.44], ["N", 0.6667, 0.8333, 0.44], ["N", 0.5, 0.0, 0.44], ["N", 0.6667, 0.3333, 0.44], ["N", 0.8333, 0.6667, 0.44], ["N", 0.8333, 0.1667, 0.44], ["Ga", 0.0, 0.5, 0.3961], ["Ga", 0.1667, 0.8333, 0.3961], ["Ga", 0.0, 0.0, 0.3961], ["Ga", 0.1667, 0.3333, 0.3961], ["Ga", 0.3333, 0.6667, 0.3961], ["Ga", 0.3333, 0.1667, 0.3961], ["Ga", 0.5, 0.5, 0.3961], ["Ga", 0.6667, 0.8333, 0.3961], ["Ga", 0.5, 0.0, 0.3961], ["Ga", 0.6667, 0.3333, 0.3961], ["Ga", 0.8333, 0.6667, 0.3961], ["Ga", 0.8333, 0.1667, 0.3961], ["N", 0.1667, 0.6667, 0.3817], ["N", 0.3333, 1.0, 0.3817], ["N", 0.1667, 0.1667, 0.3817], ["N", 0.3333, 0.5, 0.3817], ["N", 0.5, 0.8333, 0.3817], ["N", 0.5, 0.3333, 0.3817], ["N", 0.6667, 0.6667, 0.3817], ["N", 0.8333, 1.0, 0.3817], ["N", 0.6667, 0.1667, 0.3817], ["N", 0.8333, 0.5, 0.3817], ["N", 0.0, 0.8333, 0.3817], ["N", 1.0, 0.3333, 0.3817], ["H", 0.3333, 1.0, 0.3589], ["H", 0.1667, 0.1667, 0.3589], ["H", 0.3333, 0.5, 0.3589], ["H", 0.5, 0.8333, 0.3589], ["H", 0.6667, 0.6667, 0.3589], ["H", 0.6667, 0.1667, 0.3589], ["H", 0.8333, 0.5, 0.3589], ["H", 0.0, 0.8333, 0.3589], ["H", 1.0, 0.3333, 0.3589], ["Ga", 0.0013, 0.502, 0.9994], ["Ga", 0.1686, 0.8341, 0.0022], ["Ga", 0.9991, 0.999, 0.9998], ["Ga", 0.1688, 0.3332, 0.0089], ["Ga", 0.3376, 0.6689, 0.0007], ["Ga", 0.3378, 0.1681, 0.9995], ["Ga", 0.5054, 0.5012, 0.9983], ["Ga", 0.6713, 0.8364, 0.9995], ["Ga", 0.5029, 0.0016, 0.0005], ["Ga", 0.6699, 0.3353, 0.9996], ["Ga", 0.8357, 0.6684, 0.9986], ["Ga", 0.836, 0.1676, 0.9987], ["N", 0.1688, 0.666, 0.0144], ["N", 0.3362, 0.0019, 0.0146], ["N", 0.1687, 0.1652, 0.0142], ["N", 0.3373, 0.5012, 0.0144], ["N", 0.5038, 0.8354, 0.0144], ["N", 0.5032, 0.3349, 0.0144], ["N", 0.6686, 0.6679, 0.0142], ["N", 0.8364, 0.0033, 0.0147], ["N", 0.6695, 0.1686, 0.014], ["N", 0.8349, 0.501, 0.0142], ["N", 0.0019, 0.8347, 0.0148], ["N", 0.0018, 0.3349, 0.0147], ["Ga", 0.1666, 0.6662, 0.0583], ["Ga", 0.3342, 0.0005, 0.0584], ["Ga", 0.1668, 0.1639, 0.0591], ["Ga", 0.3365, 0.5024, 0.0591], ["Ga", 0.5015, 0.8343, 0.0582], ["Ga", 0.501, 0.334, 0.0579], ["Ga", 0.6674, 0.6671, 0.0577], ["Ga", 0.8334, 0.0002, 0.0581], ["Ga", 0.667, 0.1672, 0.0579], ["Ga", 0.8331, 0.5004, 0.0579], ["Ga", 0.9994, 0.8329, 0.0583], ["Ga", 0.9978, 0.3333, 0.0591], ["N", 0.0, 0.5, 0.0726], ["N", 0.1667, 0.8333, 0.0726], ["N", 0.0, 0.0, 0.0726], ["N", 0.1667, 0.3333, 0.0726], ["N", 0.3333, 0.6667, 0.0726], ["N", 0.3333, 0.1667, 0.0726], ["N", 0.5, 0.5, 0.0726], ["N", 0.6667, 0.8333, 0.0726], ["N", 0.5, 0.0, 0.0726], ["N", 0.6667, 0.3333, 0.0726], ["N", 0.8333, 0.6667, 0.0726], ["N", 0.8333, 0.1667, 0.0726], ["Ga", 0.0, 0.5, 0.1164], ["Ga", 0.1667, 0.8333, 0.1164], ["Ga", 0.0, 0.0, 0.1164], ["Ga", 0.1667, 0.3333, 0.1164], ["Ga", 0.3333, 0.6667, 0.1164], ["Ga", 0.3333, 0.1667, 0.1164], ["Ga", 0.5, 0.5, 0.1164], ["Ga", 0.6667, 0.8333, 0.1164], ["Ga", 0.5, 0.0, 0.1164], ["Ga", 0.6667, 0.3333, 0.1164], ["Ga", 0.8333, 0.6667, 0.1164], ["Ga", 0.8333, 0.1667, 0.1164], ["N", 0.1667, 0.6667, 0.1308], ["N", 0.3333, 1.0, 0.1308], ["N", 0.1667, 0.1667, 0.1308], ["N", 0.3333, 0.5, 0.1308], ["N", 0.5, 0.8333, 0.1308], ["N", 0.5, 0.3333, 0.1308], ["N", 0.6667, 0.6667, 0.1308], ["N", 0.8333, 1.0, 0.1308], ["N", 0.6667, 0.1667, 0.1308], ["N", 0.8333, 0.5, 0.1308], ["N", 0.0, 0.8333, 0.1308], ["N", 1.0, 0.3333, 0.1308], ["Ga", 0.1667, 0.6667, 0.1747], ["Ga", 0.3333, 1.0, 0.1747], ["Ga", 0.1667, 0.1667, 0.1747], ["Ga", 0.3333, 0.5, 0.1747], ["Ga", 0.5, 0.8333, 0.1747], ["Ga", 0.5, 0.3333, 0.1747], ["Ga", 0.6667, 0.6667, 0.1747], ["Ga", 0.8333, 1.0, 0.1747], ["Ga", 0.6667, 0.1667, 0.1747], ["Ga", 0.8333, 0.5, 0.1747], ["Ga", 0.0, 0.8333, 0.1747], ["Ga", 1.0, 0.3333, 0.1747], ["N", 0.0, 0.5, 0.189], ["N", 0.1667, 0.8333, 0.189], ["N", 0.0, 0.0, 0.189], ["N", 0.1667, 0.3333, 0.189], ["N", 0.3333, 0.6667, 0.189], ["N", 0.3333, 0.1667, 0.189], ["N", 0.5, 0.5, 0.189], ["N", 0.6667, 0.8333, 0.189], ["N", 0.5, 0.0, 0.189], ["N", 0.6667, 0.3333, 0.189], ["N", 0.8333, 0.6667, 0.189], ["N", 0.8333, 0.1667, 0.189], ["Ga", 0.0, 0.5, 0.2329], ["Ga", 0.1667, 0.8333, 0.2329], ["Ga", 0.0, 0.0, 0.2329], ["Ga", 0.1667, 0.3333, 0.2329], ["Ga", 0.3333, 0.6667, 0.2329], ["Ga", 0.3333, 0.1667, 0.2329], ["Ga", 0.5, 0.5, 0.2329], ["Ga", 0.6667, 0.8333, 0.2329], ["Ga", 0.5, 0.0, 0.2329], ["Ga", 0.6667, 0.3333, 0.2329], ["Ga", 0.8333, 0.6667, 0.2329], ["Ga", 0.8333, 0.1667, 0.2329], ["N", 0.1667, 0.6667, 0.2472], ["N", 0.3333, 1.0, 0.2472], ["N", 0.1667, 0.1667, 0.2472], ["N", 0.3333, 0.5, 0.2472], ["N", 0.5, 0.8333, 0.2472], ["N", 0.5, 0.3333, 0.2472], ["N", 0.6667, 0.6667, 0.2472], ["N", 0.8333, 1.0, 0.2472], ["N", 0.6667, 0.1667, 0.2472], ["N", 0.8333, 0.5, 0.2472], ["N", 0.0, 0.8333, 0.2472], ["N", 1.0, 0.3333, 0.2472], ["H", 0.3333, 1.0, 0.2701], ["H", 0.1667, 0.1667, 0.2701], ["H", 0.3333, 0.5, 0.2701], ["H", 0.5, 0.8333, 0.2701], ["H", 0.6667, 0.6667, 0.2701], ["H", 0.6667, 0.1667, 0.2701], ["H", 0.8333, 0.5, 0.2701], ["H", 0.0, 0.8333, 0.2701], ["H", 1.0, 0.3333, 0.2701], ["Sc", 0.5501, 0.8351, 0.7466], ["Hf", 0.1696, 0.54, 0.8652], ["O", 0.3328, 0.1842, 0.671], ["N", 0.5322, 0.9438, 0.7823], ["N", 0.1704, 0.3534, 0.674], ["O", 0.839, 0.8424, 0.7218], ["Sc", 0.0252, 0.0168, 0.8223], ["O", 0.6945, 0.8458, 0.9585], ["N", 0.8396, 0.1731, 0.9567], ["O", 0.8488, 0.0143, 0.8464], ["O", 0.2063, 0.8751, 0.724], ["O", 0.0776, 0.3403, 0.7891], ["Sc", 0.7086, 0.9883, 0.8111], ["Hf", 0.028, 0.8447, 0.9352], ["Sc", 0.3327, 0.8295, 0.9385], ["N", 0.0047, 0.7039, 0.9023], ["O", 0.7034, 0.3534, 0.787], ["O", 0.9908, 0.487, 0.9585], ["Hf", 0.8329, 0.5106, 0.6906], ["Hf", 0.5087, 0.5186, 0.7542], ["O", 0.1783, 0.7181, 0.8442], ["Hf", 0.0266, 0.8406, 0.7016], ["N", 0.6697, 0.6647, 0.849], ["Sc", 0.666, 0.5175, 0.8186], ["O", 0.6909, 0.4981, 0.9027], ["O", 0.0369, 0.8846, 0.7857], ["Hf", 0.6693, 0.1504, 0.9344], ["Sc", 0.1785, 0.1777, 0.8931], ["Hf", 0.5043, 0.3309, 0.6987], ["O", 0.3341, 0.3173, 0.7232], ["Sc", 0.4894, 0.5074, 0.8712], ["O", 0.8174, 0.6376, 0.7867], ["Hf", 0.5929, 0.1512, 0.7696], ["O", 0.68, 0.0167, 0.7241], ["O", 0.3437, 0.8856, 0.896], ["O", 0.8593, 0.9733, 0.788], ["O", 0.1217, 0.041, 0.7289], ["O", 0.5103, 0.6468, 0.72], ["O", 0.5352, 0.3505, 0.8484], ["Sc", 0.2881, 0.4521, 0.8061], ["N", 0.5049, 0.5005, 0.9561], ["N", 0.4843, 0.0017, 0.6722], ["N", 0.181, 0.5121, 0.9085], ["O", 0.2157, 0.8049, 0.7836], ["Hf", 0.318, 0.5421, 0.6989], ["O", 0.1557, 0.8353, 0.6688], ["O", 0.695, 0.1888, 0.8507], ["O", 0.4965, 0.4934, 0.6721], ["N", 0.6845, 0.0191, 0.9012], ["N", 0.9972, 0.373, 0.8484], ["Hf", 0.5225, 0.0153, 0.8723], ["Hf", 0.6995, 0.3517, 0.8723], ["N", 0.0036, 0.1832, 0.9052], ["Hf", 0.6647, 0.8258, 0.8743], ["O", 0.9794, 0.488, 0.6689], ["N", 0.5409, 0.8726, 0.8448], ["Hf", 0.3764, 0.8425, 0.8151], ["Sc", 0.2017, 0.6214, 0.7616], ["Sc", 0.1432, 0.2499, 0.7581], ["O", 0.8247, 0.5165, 0.8442], ["O", 0.142, 0.5011, 0.7223], ["Sc", 0.8533, 0.6884, 0.8731], ["Sc", 0.3623, 0.1799, 0.8243], ["O", 0.4092, 0.1216, 0.7825], ["Hf", 0.4929, 0.3301, 0.9347], ["O", 0.7775, 0.1717, 0.791], ["Sc", 0.2209, 0.9842, 0.7621], ["N", 0.8318, 0.1699, 0.6727], ["Hf", 0.9188, 0.3562, 0.8071], ["Hf", 0.3201, 0.8383, 0.6923], ["O", 0.3133, 0.488, 0.8505], ["Hf", 0.1741, 0.1825, 0.6934], ["Sc", 0.669, 0.6755, 0.6907], ["O", 0.3048, 0.4696, 0.7591], ["O", 0.178, 0.8377, 0.9601], ["Sc", 0.8723, 0.1791, 0.8724], ["N", 0.8512, 0.685, 0.6717], ["O", 0.3501, 0.1849, 0.9588], ["O", 0.1675, 0.9998, 0.9068], ["O", 0.0084, 0.1915, 0.7212], ["N", 0.6586, 0.3323, 0.6719], ["N", 0.6493, 0.4911, 0.7262], ["Hf", 0.9928, 0.3439, 0.6973], ["O", 0.6652, 0.3278, 0.9564], ["O", 0.8327, 0.335, 0.9057], ["Sc", 0.8199, 0.4969, 0.7559], ["O", 0.3491, 0.6783, 0.9593], ["O", 0.9978, 0.5389, 0.7829], ["O", 0.3661, 0.3551, 0.9041], ["O", 0.5412, 0.1851, 0.727], ["N", 0.3713, 0.0039, 0.8409], ["O", 0.6285, 0.7202, 0.7702], ["Sc", 0.869, 0.5302, 0.9316], ["Sc", 0.3629, 0.545, 0.9291], ["N", 0.1902, 0.1039, 0.8516], ["N", 0.6886, 0.8478, 0.671], ["O", 0.0088, 0.0067, 0.673], ["O", 0.3571, 0.753, 0.731], ["O", 0.1938, 0.1663, 0.7915], ["N", 0.8511, 0.6764, 0.9565], ["O", 0.9443, 0.6571, 0.7257], ["O", 0.8403, 0.3642, 0.7223], ["O", 1.0, 0.9949, 0.9582], ["O", 0.5003, 0.9999, 0.958], ["Hf", 0.8239, 0.0003, 0.696], ["O", 0.0035, 0.8276, 0.8432], ["Sc", 0.6782, 0.6828, 0.9364], ["Sc", 0.8557, 0.0168, 0.9328], ["Hf", 0.6487, 0.1501, 0.6933], ["N", 0.5255, 0.6663, 0.9014], ["O", 0.4736, 0.4437, 0.7972], ["Sc", 0.0059, 0.3496, 0.9289], ["Sc", 0.0335, 0.7164, 0.8087], ["Hf", 0.1898, 0.906, 0.8692], ["N", 0.3214, 0.6764, 0.6703], ["Hf", 0.8421, 0.8138, 0.7666], ["O", 0.827, 0.8337, 0.9037], ["O", 0.3089, 0.6387, 0.8002], ["O", 0.5478, 0.1971, 0.9017]]}, "structure_after_r2scan": {"lattice_angstrom": [[9.567, 5.524, 0.0], [-9.567, 5.524, 0.0], [0.0, 0.0, 44.608]], "sites_fractional": [["Ga", 0.9991, 0.4988, 0.6275], ["Ga", 0.1634, 0.8329, 0.6272], ["Ga", 0.9978, 0.9992, 0.6286], ["Ga", 0.1691, 0.3401, 0.6318], ["Ga", 0.3333, 0.6684, 0.6289], ["Ga", 0.3329, 0.1653, 0.6275], ["Ga", 0.4992, 0.4968, 0.6283], ["Ga", 0.6651, 0.8328, 0.6296], ["Ga", 0.4989, 0.9978, 0.629], ["Ga", 0.6652, 0.3297, 0.6286], ["Ga", 0.8351, 0.6692, 0.6297], ["Ga", 0.8333, 0.1656, 0.6302], ["N", 0.1641, 0.6664, 0.6141], ["N", 0.3316, 0.999, 0.6141], ["N", 0.1654, 0.1692, 0.6159], ["N", 0.3341, 0.5006, 0.615], ["N", 0.5001, 0.8331, 0.614], ["N", 0.4993, 0.331, 0.614], ["N", 0.6661, 0.6646, 0.6148], ["N", 0.8339, 0.0007, 0.6146], ["N", 0.6672, 0.1646, 0.6144], ["N", 0.8318, 0.4997, 0.6145], ["N", 0.999, 0.8354, 0.6141], ["N", 0.0011, 0.3324, 0.6151], ["Ga", 0.1665, 0.6665, 0.5705], ["Ga", 0.3337, 0.0, 0.5705], ["Ga", 0.1661, 0.1676, 0.5714], ["Ga", 0.3331, 0.4998, 0.5712], ["Ga", 0.5004, 0.8334, 0.5708], ["Ga", 0.5004, 0.3334, 0.5705], ["Ga", 0.6668, 0.6666, 0.5712], ["Ga", 0.8332, 0.0002, 0.571], ["Ga", 0.667, 0.1662, 0.5709], ["Ga", 0.8329, 0.5002, 0.5709], ["Ga", 0.9994, 0.8335, 0.5705], ["Ga", 0.0003, 0.3325, 0.5712], ["N", 0.0, 0.5, 0.5564], ["N", 0.1667, 0.8333, 0.5564], ["N", 0.0, 0.0, 0.5564], ["N", 0.1667, 0.3333, 0.5564], ["N", 0.3333, 0.6667, 0.5564], ["N", 0.3333, 0.1667, 0.5564], ["N", 0.5, 0.5, 0.5564], ["N", 0.6667, 0.8333, 0.5564], ["N", 0.5, 0.0, 0.5564], ["N", 0.6667, 0.3333, 0.5564], ["N", 0.8333, 0.6667, 0.5564], ["N", 0.8333, 0.1667, 0.5564], ["Ga", 0.0, 0.5, 0.5125], ["Ga", 0.1667, 0.8333, 0.5125], ["Ga", 0.0, 0.0, 0.5125], ["Ga", 0.1667, 0.3333, 0.5125], ["Ga", 0.3333, 0.6667, 0.5125], ["Ga", 0.3333, 0.1667, 0.5125], ["Ga", 0.5, 0.5, 0.5125], ["Ga", 0.6667, 0.8333, 0.5125], ["Ga", 0.5, 0.0, 0.5125], ["Ga", 0.6667, 0.3333, 0.5125], ["Ga", 0.8333, 0.6667, 0.5125], ["Ga", 0.8333, 0.1667, 0.5125], ["N", 0.1667, 0.6667, 0.4982], ["N", 0.3333, 1.0, 0.4982], ["N", 0.1667, 0.1667, 0.4982], ["N", 0.3333, 0.5, 0.4982], ["N", 0.5, 0.8333, 0.4982], ["N", 0.5, 0.3333, 0.4982], ["N", 0.6667, 0.6667, 0.4982], ["N", 0.8333, 1.0, 0.4982], ["N", 0.6667, 0.1667, 0.4982], ["N", 0.8333, 0.5, 0.4982], ["N", 0.0, 0.8333, 0.4982], ["N", 1.0, 0.3333, 0.4982], ["Ga", 0.1667, 0.6667, 0.4543], ["Ga", 0.3333, 1.0, 0.4543], ["Ga", 0.1667, 0.1667, 0.4543], ["Ga", 0.3333, 0.5, 0.4543], ["Ga", 0.5, 0.8333, 0.4543], ["Ga", 0.5, 0.3333, 0.4543], ["Ga", 0.6667, 0.6667, 0.4543], ["Ga", 0.8333, 1.0, 0.4543], ["Ga", 0.6667, 0.1667, 0.4543], ["Ga", 0.8333, 0.5, 0.4543], ["Ga", 0.0, 0.8333, 0.4543], ["Ga", 1.0, 0.3333, 0.4543], ["N", 0.0, 0.5, 0.44], ["N", 0.1667, 0.8333, 0.44], ["N", 0.0, 0.0, 0.44], ["N", 0.1667, 0.3333, 0.44], ["N", 0.3333, 0.6667, 0.44], ["N", 0.3333, 0.1667, 0.44], ["N", 0.5, 0.5, 0.44], ["N", 0.6667, 0.8333, 0.44], ["N", 0.5, 0.0, 0.44], ["N", 0.6667, 0.3333, 0.44], ["N", 0.8333, 0.6667, 0.44], ["N", 0.8333, 0.1667, 0.44], ["Ga", 0.0, 0.5, 0.3961], ["Ga", 0.1667, 0.8333, 0.3961], ["Ga", 0.0, 0.0, 0.3961], ["Ga", 0.1667, 0.3333, 0.3961], ["Ga", 0.3333, 0.6667, 0.3961], ["Ga", 0.3333, 0.1667, 0.3961], ["Ga", 0.5, 0.5, 0.3961], ["Ga", 0.6667, 0.8333, 0.3961], ["Ga", 0.5, 0.0, 0.3961], ["Ga", 0.6667, 0.3333, 0.3961], ["Ga", 0.8333, 0.6667, 0.3961], ["Ga", 0.8333, 0.1667, 0.3961], ["N", 0.1667, 0.6667, 0.3817], ["N", 0.3333, 1.0, 0.3817], ["N", 0.1667, 0.1667, 0.3817], ["N", 0.3333, 0.5, 0.3817], ["N", 0.5, 0.8333, 0.3817], ["N", 0.5, 0.3333, 0.3817], ["N", 0.6667, 0.6667, 0.3817], ["N", 0.8333, 1.0, 0.3817], ["N", 0.6667, 0.1667, 0.3817], ["N", 0.8333, 0.5, 0.3817], ["N", 0.0, 0.8333, 0.3817], ["N", 1.0, 0.3333, 0.3817], ["H", 0.3333, 1.0, 0.3589], ["H", 0.1667, 0.1667, 0.3589], ["H", 0.3333, 0.5, 0.3589], ["H", 0.5, 0.8333, 0.3589], ["H", 0.6667, 0.6667, 0.3589], ["H", 0.6667, 0.1667, 0.3589], ["H", 0.8333, 0.5, 0.3589], ["H", 0.0, 0.8333, 0.3589], ["H", 1.0, 0.3333, 0.3589], ["Ga", 0.999, 0.501, 0.9992], ["Ga", 0.1668, 0.8338, 0.0019], ["Ga", 0.9968, 0.9981, 0.9996], ["Ga", 0.1673, 0.3329, 0.0085], ["Ga", 0.3356, 0.6684, 0.0003], ["Ga", 0.3361, 0.1675, 0.9993], ["Ga", 0.5035, 0.5004, 0.9979], ["Ga", 0.669, 0.8347, 0.9995], ["Ga", 0.5009, 0.0009, 0.0006], ["Ga", 0.6675, 0.3347, 0.9994], ["Ga", 0.8336, 0.6675, 0.9983], ["Ga", 0.833, 0.1659, 0.9984], ["N", 0.167, 0.6658, 0.0144], ["N", 0.3345, 0.0013, 0.0146], ["N", 0.167, 0.1646, 0.0141], ["N", 0.3358, 0.5011, 0.0143], ["N", 0.5019, 0.8347, 0.0144], ["N", 0.5013, 0.3342, 0.0144], ["N", 0.6669, 0.6669, 0.0142], ["N", 0.8343, 0.002, 0.0147], ["N", 0.6673, 0.1681, 0.0141], ["N", 0.8331, 0.5001, 0.0142], ["N", 0.0006, 0.8343, 0.0147], ["N", 1.0, 0.334, 0.0145], ["Ga", 0.1664, 0.6662, 0.0581], ["Ga", 0.334, 0.0004, 0.0582], ["Ga", 0.1666, 0.1639, 0.0588], ["Ga", 0.3364, 0.5024, 0.0588], ["Ga", 0.5012, 0.8342, 0.058], ["Ga", 0.5009, 0.334, 0.0577], ["Ga", 0.6672, 0.6668, 0.0575], ["Ga", 0.8331, 0.0001, 0.0579], ["Ga", 0.6667, 0.1673, 0.0578], ["Ga", 0.8327, 0.5003, 0.0576], ["Ga", 0.9991, 0.8327, 0.0581], ["Ga", 0.9975, 0.3333, 0.0588], ["N", 0.0, 0.5, 0.0726], ["N", 0.1667, 0.8333, 0.0726], ["N", 0.0, 0.0, 0.0726], ["N", 0.1667, 0.3333, 0.0726], ["N", 0.3333, 0.6667, 0.0726], ["N", 0.3333, 0.1667, 0.0726], ["N", 0.5, 0.5, 0.0726], ["N", 0.6667, 0.8333, 0.0726], ["N", 0.5, 0.0, 0.0726], ["N", 0.6667, 0.3333, 0.0726], ["N", 0.8333, 0.6667, 0.0726], ["N", 0.8333, 0.1667, 0.0726], ["Ga", 0.0, 0.5, 0.1164], ["Ga", 0.1667, 0.8333, 0.1164], ["Ga", 0.0, 0.0, 0.1164], ["Ga", 0.1667, 0.3333, 0.1164], ["Ga", 0.3333, 0.6667, 0.1164], ["Ga", 0.3333, 0.1667, 0.1164], ["Ga", 0.5, 0.5, 0.1164], ["Ga", 0.6667, 0.8333, 0.1164], ["Ga", 0.5, 0.0, 0.1164], ["Ga", 0.6667, 0.3333, 0.1164], ["Ga", 0.8333, 0.6667, 0.1164], ["Ga", 0.8333, 0.1667, 0.1164], ["N", 0.1667, 0.6667, 0.1308], ["N", 0.3333, 1.0, 0.1308], ["N", 0.1667, 0.1667, 0.1308], ["N", 0.3333, 0.5, 0.1308], ["N", 0.5, 0.8333, 0.1308], ["N", 0.5, 0.3333, 0.1308], ["N", 0.6667, 0.6667, 0.1308], ["N", 0.8333, 1.0, 0.1308], ["N", 0.6667, 0.1667, 0.1308], ["N", 0.8333, 0.5, 0.1308], ["N", 0.0, 0.8333, 0.1308], ["N", 1.0, 0.3333, 0.1308], ["Ga", 0.1667, 0.6667, 0.1747], ["Ga", 0.3333, 1.0, 0.1747], ["Ga", 0.1667, 0.1667, 0.1747], ["Ga", 0.3333, 0.5, 0.1747], ["Ga", 0.5, 0.8333, 0.1747], ["Ga", 0.5, 0.3333, 0.1747], ["Ga", 0.6667, 0.6667, 0.1747], ["Ga", 0.8333, 1.0, 0.1747], ["Ga", 0.6667, 0.1667, 0.1747], ["Ga", 0.8333, 0.5, 0.1747], ["Ga", 0.0, 0.8333, 0.1747], ["Ga", 1.0, 0.3333, 0.1747], ["N", 0.0, 0.5, 0.189], ["N", 0.1667, 0.8333, 0.189], ["N", 0.0, 0.0, 0.189], ["N", 0.1667, 0.3333, 0.189], ["N", 0.3333, 0.6667, 0.189], ["N", 0.3333, 0.1667, 0.189], ["N", 0.5, 0.5, 0.189], ["N", 0.6667, 0.8333, 0.189], ["N", 0.5, 0.0, 0.189], ["N", 0.6667, 0.3333, 0.189], ["N", 0.8333, 0.6667, 0.189], ["N", 0.8333, 0.1667, 0.189], ["Ga", 0.0, 0.5, 0.2329], ["Ga", 0.1667, 0.8333, 0.2329], ["Ga", 0.0, 0.0, 0.2329], ["Ga", 0.1667, 0.3333, 0.2329], ["Ga", 0.3333, 0.6667, 0.2329], ["Ga", 0.3333, 0.1667, 0.2329], ["Ga", 0.5, 0.5, 0.2329], ["Ga", 0.6667, 0.8333, 0.2329], ["Ga", 0.5, 0.0, 0.2329], ["Ga", 0.6667, 0.3333, 0.2329], ["Ga", 0.8333, 0.6667, 0.2329], ["Ga", 0.8333, 0.1667, 0.2329], ["N", 0.1667, 0.6667, 0.2472], ["N", 0.3333, 1.0, 0.2472], ["N", 0.1667, 0.1667, 0.2472], ["N", 0.3333, 0.5, 0.2472], ["N", 0.5, 0.8333, 0.2472], ["N", 0.5, 0.3333, 0.2472], ["N", 0.6667, 0.6667, 0.2472], ["N", 0.8333, 1.0, 0.2472], ["N", 0.6667, 0.1667, 0.2472], ["N", 0.8333, 0.5, 0.2472], ["N", 0.0, 0.8333, 0.2472], ["N", 1.0, 0.3333, 0.2472], ["H", 0.3333, 1.0, 0.2701], ["H", 0.1667, 0.1667, 0.2701], ["H", 0.3333, 0.5, 0.2701], ["H", 0.5, 0.8333, 0.2701], ["H", 0.6667, 0.6667, 0.2701], ["H", 0.6667, 0.1667, 0.2701], ["H", 0.8333, 0.5, 0.2701], ["H", 0.0, 0.8333, 0.2701], ["H", 1.0, 0.3333, 0.2701], ["Sc", 0.5385, 0.8219, 0.75], ["Hf", 0.1597, 0.5382, 0.8657], ["O", 0.3297, 0.1794, 0.6696], ["N", 0.5282, 0.9475, 0.7827], ["N", 0.1735, 0.353, 0.6758], ["O", 0.8371, 0.8311, 0.7223], ["Sc", 0.01, 0.0077, 0.8225], ["O", 0.687, 0.8384, 0.9587], ["N", 0.8325, 0.1686, 0.9567], ["O", 0.8412, 0.0148, 0.8462], ["O", 0.1952, 0.8417, 0.7273], ["O", 0.093, 0.3327, 0.7922], ["Sc", 0.7018, 0.0015, 0.8123], ["Hf", 0.0232, 0.8428, 0.9352], ["Sc", 0.3299, 0.8288, 0.9385], ["N", 0.9975, 0.7007, 0.9024], ["O", 0.6655, 0.3522, 0.7846], ["O", 0.985, 0.4832, 0.9586], ["Hf", 0.8296, 0.4991, 0.6911], ["Hf", 0.5015, 0.4958, 0.7526], ["O", 0.1688, 0.7127, 0.8435], ["Hf", 0.0228, 0.8271, 0.7025], ["N", 0.6571, 0.6601, 0.8487], ["Sc", 0.6531, 0.5111, 0.8178], ["O", 0.6875, 0.4961, 0.9028], ["O", 0.0124, 0.8725, 0.7864], ["Hf", 0.6632, 0.1486, 0.9343], ["Sc", 0.1692, 0.1756, 0.8925], ["Hf", 0.5025, 0.3201, 0.6966], ["O", 0.3367, 0.2942, 0.724], ["Sc", 0.473, 0.503, 0.8696], ["O", 0.8064, 0.6283, 0.7865], ["Hf", 0.5822, 0.1524, 0.7691], ["O", 0.6731, 0.9975, 0.7238], ["O", 0.3324, 0.8826, 0.8964], ["O", 0.8335, 0.9632, 0.7879], ["O", 0.1208, 0.0223, 0.7264], ["O", 0.5065, 0.6308, 0.7198], ["O", 0.5261, 0.347, 0.8485], ["Sc", 0.2999, 0.487, 0.8018], ["N", 0.4994, 0.4967, 0.9558], ["N", 0.4866, 0.9987, 0.6711], ["N", 0.1743, 0.5025, 0.9085], ["O", 0.198, 0.8136, 0.7864], ["Hf", 0.3099, 0.546, 0.7018], ["O", 0.1593, 0.8393, 0.6694], ["O", 0.6838, 0.1825, 0.8511], ["O", 0.5047, 0.4838, 0.6705], ["N", 0.6739, 0.0151, 0.9016], ["N", 0.987, 0.3715, 0.8493], ["Hf", 0.5114, 0.0122, 0.8724], ["Hf", 0.6925, 0.3497, 0.8716], ["N", 0.9927, 0.176, 0.9052], ["Hf", 0.6531, 0.8203, 0.8736], ["O", 0.9766, 0.4757, 0.6692], ["N", 0.5296, 0.8707, 0.8445], ["Hf", 0.3687, 0.8444, 0.8144], ["Sc", 0.1773, 0.6678, 0.7542], ["Sc", 0.1491, 0.2462, 0.7589], ["O", 0.8153, 0.5181, 0.8441], ["O", 0.1302, 0.5042, 0.7233], ["Sc", 0.8409, 0.6833, 0.8736], ["Sc", 0.3522, 0.177, 0.8239], ["O", 0.3978, 0.1123, 0.7825], ["Hf", 0.4863, 0.3254, 0.9338], ["O", 0.7733, 0.1873, 0.791], ["Sc", 0.2048, 0.982, 0.7644], ["N", 0.8333, 0.1609, 0.6735], ["Hf", 0.9387, 0.3567, 0.8062], ["Hf", 0.3233, 0.8386, 0.6913], ["O", 0.3065, 0.5016, 0.8474], ["Hf", 0.1732, 0.1749, 0.6936], ["Sc", 0.6651, 0.6626, 0.6909], ["O", 0.3019, 0.4535, 0.7554], ["O", 0.1748, 0.8377, 0.96], ["Sc", 0.8613, 0.175, 0.873], ["N", 0.8534, 0.6764, 0.6722], ["O", 0.3467, 0.1824, 0.9587], ["O", 0.1571, 0.9978, 0.9064], ["O", 0.0148, 0.1872, 0.7224], ["N", 0.6599, 0.3199, 0.6715], ["N", 0.6513, 0.4838, 0.7237], ["Hf", 0.9903, 0.3351, 0.6987], ["O", 0.6593, 0.3264, 0.9568], ["O", 0.8252, 0.3307, 0.9058], ["Sc", 0.8093, 0.486, 0.7564], ["O", 0.343, 0.6751, 0.9592], ["O", 0.9909, 0.535, 0.7834], ["O", 0.3592, 0.3524, 0.9036], ["O", 0.534, 0.1732, 0.7259], ["N", 0.361, 0.0027, 0.8414], ["O", 0.6112, 0.6989, 0.7706], ["Sc", 0.8634, 0.5272, 0.9313], ["Sc", 0.3557, 0.5396, 0.9288], ["N", 0.1783, 0.1021, 0.8509], ["N", 0.6878, 0.8373, 0.6709], ["O", 0.0075, 0.0021, 0.6726], ["O", 0.3588, 0.7458, 0.7283], ["O", 0.1791, 0.1358, 0.7895], ["N", 0.8458, 0.6735, 0.9564], ["O", 0.9456, 0.6411, 0.7263], ["O", 0.8322, 0.3483, 0.7229], ["O", 0.993, 0.9914, 0.9585], ["O", 0.4955, 0.9985, 0.9584], ["Hf", 0.8199, 0.9867, 0.6964], ["O", 0.9924, 0.8245, 0.8441], ["Sc", 0.6712, 0.6774, 0.9358], ["Sc", 0.8459, 0.0095, 0.9327], ["Hf", 0.6491, 0.1397, 0.6939], ["N", 0.5152, 0.6616, 0.9008], ["O", 0.4591, 0.438, 0.7971], ["Sc", 0.9977, 0.3444, 0.9287], ["Sc", 0.0127, 0.7069, 0.8104], ["Hf", 0.1803, 0.9033, 0.8692], ["N", 0.319, 0.6754, 0.6703], ["Hf", 0.8231, 0.8041, 0.7674], ["O", 0.8158, 0.8289, 0.9035], ["O", 0.31, 0.6607, 0.7896], ["O", 0.5417, 0.1971, 0.902]]}, "definitions": "The barrier for holes is the channel's valence edge less the insulator's, and that for electrons is the insulator's conduction edge less the channel's. By our own rule, the glass's valence edge passes over one filled level for every 20 anions, which in oxides usually puts it 0.2 to 0.7 eV under the highest, and with nitrogen can put it further. Its conduction edge passes over up to as many empty levels that are spread over fewer than ten atoms.", "run_times": ["r²SCAN and HSE06 on the channel's crystal (4 atoms): 11 s on 16 vCPUs (Intel Xeon).", "melt, quench and vibrations of the glass with PET-MAD, 6 runs (106 atoms): 1,974 to 2,204 s each on 4 vCPUs (AMD EPYC).", "r²SCAN relaxation of the glass in the DFT code, 6 runs (106 atoms): 288 to 618 s each on 16 vCPUs (Intel Xeon).", "levels of the glass in the DFT code, once with HSE06 and twice with dielectric-dependent PBE0, 6 runs (106 atoms): 526 to 1,512 s each on 16 vCPUs (Intel Xeon).", "melt and quench of the insulator on the channel with PET-MAD, 10 runs (287 atoms): 548 to 1,653 s each on 16 vCPUs (AMD EPYC, Intel Xeon).", "r²SCAN relaxation of the stack in the DFT code, 10 runs (377 atoms): 414 to 1,389 s each on 16 vCPUs (Intel Xeon)."]}